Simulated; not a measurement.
{"formula": "Ba3CaNp2O9", "space_group": "C2", "property": "magnetic ground state among collinear orders", "method": {"name": "r²SCAN+U (U = 1 eV on Np)", "program": "dft", "known_error": "Our tests don't give its error for the magnetic order of a compound of Np or Pu, and it can choose the wrong order, or give one to a crystal that really has none."}, "notes": ["The moments are spins alone, and a site's is that within a sphere whose radius is about 0.4 of its atom's shortest bond.", "A label such as O5 counts that element's sites, in the structure's order.", "The values with spin–orbit coupling rest on a further run, with no atom moved and the spins started along c. All the others leave it out. A small change in an actinide's spin doesn't show that the coupling matters little.", "The moments on neptunium are the spins alone, without the orbital moment, which opposes the spin and is usually as large or larger. The real moments on neptunium, and their order, may be quite different, or they may vanish.", "With spin–orbit coupling a gap in r²SCAN+U is usually too narrow, so it needn't be nearer the real one than the gap without."], "caution": "Some of these results are doubtful; see the notes after them.", "structure": {"cell": {"a": 10.623, "b": 6.199, "c": 7.543, "beta": 90.06}, "sites": [["Ba", "2a", 0, 0, 0], ["Ba", "4c", 0.1635, 0.4856, 0.653], ["Ca", "2b", 0, 0.983, 0.5], ["Np", "4c", 0.1659, 0.4904, 0.1656], ["O", "2a", 0, 0.5636, 0], ["O", "4c", 0.0634, 0.2464, 0.3057], ["O", "4c", 0.1062, 0.718, 0.3405], ["O", "4c", 0.1741, 0.9285, 0.6834], ["O", "4c", 0.2243, 0.259, 0.9754]], "relaxed_in": "r²SCAN+U (U = 1 eV on Np)", "starting_structure": "a calculated one from the Alexandria database"}, "values": {"magnetic_order": "antiferromagnetic", "kind_of_order_is_decided_in_this_method": true, "net_moment_μB_per_formula_unit": 0.0, "site_moments_μB": {"Np": [1.77, -1.77], "O5": [0.06, -0.06], "O3": [0.07, -0.07], "O4": [0.05, -0.05]}, "with_spin_orbit": {"sizes_of_spin_moments_μB": {"Np": 1.63}}, "without_it_on_the_same_k_points": {"sizes_of_spin_moments_μB": {"Np": 1.77}}, "list_of_orders": [{"order": "the ground state's order (spins opposed in all of the Np–Np pairs at 4.32 Å, none at 4.36 Å, 4/5 at 6.15 Å, all at 6.18 Å and none at 6.20 Å)", "energy_meV_per_magnetic_atom": -3.1}, {"order": "spins opposed in all of the Np–Np pairs at 4.32 Å, none at 4.36 Å, all at 6.15 Å, none at 6.18 Å and none at 6.20 Å", "energy_meV_per_magnetic_atom": -3.0}, {"order": "spins opposed in none of the Np–Np pairs at 4.32 Å, none at 4.36 Å, 1/5 at 6.15 Å, all at 6.18 Å and none at 6.20 Å", "energy_meV_per_magnetic_atom": -0.2}, {"order": "parallel spins", "energy_meV_per_magnetic_atom": 0}, {"order": "spins opposed in all of the Np–Np pairs at 4.32 Å, all at 4.36 Å, none at 6.15 Å, none at 6.18 Å and none at 6.20 Å", "energy_meV_per_magnetic_atom": 3.8}]}, "ground_state": {"method": "r²SCAN+U", "program": "dft", "energy_above_hull_meV_per_atom": 37}, "notes_on_the_results": {"notes": ["By their coarse meshes of k-points, the list's energies can be several meV off.", "The crystal's relaxation began in space group P-3m1 with 15 atoms in the primitive cell, and didn't keep that symmetry.", "Spins are opposed in all of the Np–Np pairs at 4.32 Å and in none at 4.36 Å. The pairs that O bridges at over 140° are Np–O–Np at 4.32 Å (156°), all opposed; and Np–O–Np at 4.36 Å (162°), all parallel.", "This is the lowest state found from ten collinear starts. The list's distances and energies, per Np, are from rougher runs with fewer k-points, on the structure relaxed from parallel spins. With the full k-points, and relaxed only where that promised a gain, this state lies 3.0 meV per Np below parallel spins. Relaxing this order promised next to no gain, so its structure is the one to which the parallel start relaxed. The list leaves out further states, from +3.4 up.", "The electrons with a U may settle in several states, and this is the lowest that a search found in this cell. The orbitals with a U have less symmetry than the starting structure, and the atoms were free to follow. An order of f orbitals can distort a crystal far more here than it really does."]}}